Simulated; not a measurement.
{"formula": "Mg5RhAg4", "space_group": "P4/mmm", "property": "optical response and colour of a metal", "method": {"name": "r²SCAN", "program": "dft", "known_error": "In our tests on 21 metals, its reflectance near 633 nm missed the measured one by 4 percentage points in the median, but by 19 to 28 in copper, TiN and AuAl₂, and in an earlier test by 38 in VN."}, "notes": ["The spectrum is that of independent particles, without local fields or spin–orbit coupling. The free electrons' damping isn't calculated, but taken as 0.1 eV. The transitions between bands are smeared by 0.1 eV, and their lifetimes, which would smooth peaks and dips, are left out.", "A reflectance is a flat surface's at normal incidence, and the colour is that of its mirror reflection in daylight. They and ε are means over polarisations. The film is free-standing and has that mean ε, and the sunlight is AM1.5G. The sphere is far smaller than the wavelength, and a value for a range is a mean over photon energy. The dip is the lowest clear local minimum from 390 to 750 nm, and its place is only rough.", "r²SCAN puts the filled d bands of Ag too high, so any transitions from them begin too low, in a true metal by some tenths of an eV.", "The lowest plasmon is taken as the first energy at which ε₁ rises through zero with an ε₂ under 2, or under 5 if that zero is sharp. The strongest peak of energy loss can lie far higher."], "structure": {"cell": {"a": 3.222, "c": 16.672}, "sites": [["Mg", "1a", 0, 0, 0], ["Mg", "2g", 0, 0, 0.2057], ["Mg", "2g", 0, 0, 0.4138], ["Rh", "1d", 0.5, 0.5, 0.5], ["Ag", "2h", 0.5, 0.5, 0.1026], ["Ag", "2h", 0.5, 0.5, 0.3097]], "relaxed_in": "r²SCAN", "starting_structure": "a calculated one from the Alexandria database"}, "values": {"unscreened_plasma_energy_of_free_electrons_eV": 6.76, "least_unscreened_plasma_energy_over_polarisations_eV": 6.48, "polarisation_of_plasmon_and_onset": "none, as they are those of the mean ε", "lowest_plasmon_eV": 8.0, "interband_onset_eV": null, "reflectance_percent": {"450 nm": 69, "550 nm": 72, "633 nm": 70, "650 nm": 71}, "permittivity_at_633_nm": {"ε1": -12, "ε2": 13}, "dip_in_reflectance": {"wavelength_nm": 600, "reflectance_percent": 68}, "interband_ε2": {"0.5 eV": 87, "0.75 eV": 39, "1 eV": 27, "1.25 eV": 18, "1.5 eV": 14, "2 eV": 13, "3 eV": 6.5, "5 eV": 2.9}, "plasmonic_quality_−ε1/ε2_at_633_nm": 0.93, "colour_CIELAB": {"L*": 88, "a*": -4, "b*": 1, "C*": 4}, "sunlight_absorbed_by_an_opaque_piece_percent": 21, "daylight_through_a_10_nm_film_percent": 27, "width_of_hyperbolic_range_eV": 0.0, "absorption_of_a_small_sphere_in_water_um2_per_um3": {"400 to 700 nm": 19, "700 to 1350 nm": 2.8}, "mean_interband_ε2_from_800_to_2500_nm": 32}, "ground_state": {"method": "r²SCAN", "program": "dft", "energy_above_hull_meV_per_atom": 4, "magnetic_order": "none"}, "notes_on_the_results": {"notes": ["The free electrons' plasma energy is 6.76 eV (6.9 across c and 6.5 along c). With the transitions between bands, the lowest plasmon lies at 8.00 eV, where the mean ε₁ rises through zero and ε₂, with the free electrons' part, is 1.7. By axis, the lowest plasmons are: none under 8 eV across c and 7.76 eV along c.", "The mean ε₂ of the transitions between bands is already over 1 at 0.3 eV, the lowest energy that is looked at, so no onset is given. A clear window, in which it stays under 1 just above the plasmon, is looked for only where the plasmon lies under 5 eV.", "At 633 nm, depending on the polarisation, it reflects 68% across c and 73% along c, a contrast of 4 points by the unrounded values.", "Between 0.5 and 5 eV, a small sphere of it in water absorbs with its most prominent peak at 4.59 eV, where its cross-section for each volume is 146 μm² per μm³ and ε is −3.0 + 3.1i for the polarisation that absorbs most. The sphere's plasmon needs ε₁ near −3.5 and a small ε₂.", "From 7.76 eV to 8 eV, the highest that is looked at, ε₁ is negative for one polarisation and positive for another. But to count as hyperbolic it has to be larger in size than ε₂ in both, and no such range is 0.05 eV wide. Within that stretch it comes nearest at 7.84 eV, where ε is −0.06 + 1.8i across c and 0.05 + 1.6i along c."]}, "run_times": {"this_property": ["r²SCAN single point with independent-particle optics (10 atoms, 392 k-points, 131 bands, k·p interpolation between the k-points): 76 s on 4 vCPUs (AMD EPYC)."]}}